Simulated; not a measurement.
{"formula": "RbF", "space_group": "Fm-3m", "property": "the cohesive energy", "method": {"name": "diffusion Monte Carlo on cohesion, starting from the crystal as relaxed in r²SCAN", "program": "QMCPACK 4.4.0; Quantum ESPRESSO 7.5", "as_run": ["QMCPACK calculated the energy by diffusion Monte Carlo, with the nodes of LDA's orbitals, for the structure that r²SCAN relaxed, and moved no atom."], "by_quantity": ["cohesive energy: diffusion Monte Carlo"], "in_general": "Fixed-node diffusion Monte Carlo on LDA's orbitals with ccECP pseudopotentials, extrapolated from two supercells and two time steps, without vibrations or spin–orbit coupling. In our tests this set-up missed twelve simple crystals' measurements without zero-point energy (Goldzak et al., 2022) by 0.05 eV per atom on average and 0.12 at most. r²SCAN's average was 0.06. This set-up missed some compounds of Ti or later groups' metals by up to 0.8. Quantum ESPRESSO gives the crystal's orbitals and size corrections, and QMCPACK its energy. The free atoms are QMCPACK's on PySCF's orbitals, or PySCF's alone for H, Li, Be, Na and Mg. Our own scripts extrapolate the energies.", "caveats": ["The error is that of the walks' statistics and of the extrapolation from two supercells to an endless crystal, with an allowance for the fixed nodes and the pseudopotentials. That allowance, 0.06 eV per atom, mostly cancels between two forms of one formula. But a run scatters by about 0.02, or about its statistical error where that is larger, and such scatter doesn't cancel."]}, "notes": ["QMCPACK calculated the energy by diffusion Monte Carlo, with the nodes of LDA's orbitals, for the structure that r²SCAN relaxed, and moved no atom.", "The error is that of the walks' statistics and of the extrapolation from two supercells to an endless crystal, with an allowance for the fixed nodes and the pseudopotentials. That allowance, 0.06 eV per atom, mostly cancels between two forms of one formula. But a run scatters by about 0.02, or about its statistical error where that is larger, and such scatter doesn't cancel. The statistical error is a chosen aim, which longer walks would lower."], "values": {"cohesive_energy_by_diffusion_Monte_Carlo_in_eV_per_atom": 3.7, "correction_by_diffusion_Monte_Carlo_to_the_cohesive_energy_in_eV_per_atom": 0.02}, "structure": {"cell": {"a": 5.636}, "sites": [["Rb", "4a", 0, 0, 0], ["F", "4b", 0.5, 0.5, 0.5]], "relaxed_in": "r²SCAN", "starting_structure": "a measured one from the Crystallography Open Database"}, "notes_on_the_results": {"notes": ["Cohesive energy by diffusion Monte Carlo: 3.70 ± 0.08 eV per atom, from free atoms with the same pseudopotentials, without zero-point motion.", "r²SCAN itself gives 3.68 eV per atom, so the correction by diffusion Monte Carlo is 0.02 ± 0.08.", "The walks were in supercells of 8 and 32 atoms at a time step of 0.025 Ha⁻¹, and in the smaller at 0.05 too. Their cohesive energies were first corrected in LDA, by +0.004 and −0.003 eV per atom for their k-points, and by −0.723 and −0.181 for their size, after Kwee, Zhang and Krakauer (2008). The extrapolation to an endless crystal then changes the larger's by +0.045, and that to no time step by −0.081. The walks' statistics alone give an error of 0.020."], "on_the_method": {"uncertainty_of_the_calculation": {"cohesive energy": "0.08 eV per atom"}}}, "run_times": {"this_calculation": ["Quantum ESPRESSO, LDA ground states without and with the KZK finite-size correction (2 atoms, 288 k-points, 480 Ry cutoff): 43 s on 16 vCPUs (AMD EPYC)."]}}